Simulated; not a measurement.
{"formula": "Ce2SbON", "space_group": "I-4m2", "property": "band gap under pressure", "method": {"name": "r²SCAN, from cells of slightly less and more volume with the shape and atoms relaxed, at 0 K", "program": "dft", "known_error": "In our tests of r²SCAN on nine mostly stiff crystals without moments, the gap's dE/d ln V was on average 1.0 eV from the measured one and its dE/dP 7 meV per GPa, though a soft crystal's error per GPa can be many times that."}, "notes": ["The remaining notes are on the crystal's structure and ground state.", "The ground state's two gaps alone don't show whether spin–orbit coupling has inverted the bands.", "With spin–orbit coupling a gap in r²SCAN is usually too narrow, unless the bands are inverted, so it needn't be nearer the real one than the gap without."], "caution": "Some of these results are doubtful; see the notes after them.", "structure": {"cell": {"a": 3.972, "c": 12.738}, "sites": [["Ce", "4e", 0, 0, 0.3406], ["Sb", "2a", 0, 0, 0], ["O", "2c", 0, 0.5, 0.25], ["N", "2d", 0, 0.5, 0.75]], "relaxed_in": "r²SCAN", "starting_structure": "a guess, made by putting other elements into another crystal's structure, and relaxing or resizing it with learned potentials"}, "values": {"gap_slope_with_pressure_meV_per_GPa": 13.7, "gap_slope_with_log_volume_eV": -1.08, "least_direct_gap_slope_with_log_volume_eV": -1.08, "hydrostatic_bulk_modulus_GPa": 79.2}, "ground_state": {"method": "r²SCAN", "program": "dft", "energy_above_hull_meV_per_atom": 6, "band_gap_eV": 0.18, "band_gap_with_spin_orbit_eV": 0.06, "magnetic_order": "none"}, "notes_on_the_results": {"notes": ["With 1% less and more volume (steps of 0.01 in ln V), and the shape and atoms relaxed, the pressure changes by +0.81 and −0.77 GPa, which is a bulk modulus of 79.2 GPa. Each 1% of volume changes a by 0.24% and c by 0.53%.", "The r²SCAN gap changes by +11 meV when squeezed and by −11 meV when stretched, so dE/d ln V is −1.08 eV and dE/dP is 13.7 meV per GPa.", "The gap stays direct, so the least direct gap has nearly the same slope.", "Spin–orbit coupling more than halves the gap in r²SCAN, so these values, which leave it out, may be far off.", "The remaining notes are on the crystal's structure and ground state.", "The crystal lies 6 meV per atom above another structure of this formula, one from our own calculations in space group Cmme.", "In r²SCAN, a gap as narrow as this crystal's is often half the real one, or less."]}, "run_times": {"this_property": ["r²SCAN relaxation in a fixed cell, 5 runs (5 atoms, 400 k-points): from 20 s (1 step) to 41 s (3 steps) on 4 vCPUs (Intel Xeon), summing to 2.5 min.", "r²SCAN single point with band energies, 3 runs (5 atoms, 243 k-points, bands at 127 k-points): 21 to 31 s each on 4 vCPUs (Intel Xeon), summing to 76 s.", "Together these used 15 vCPU-minutes."]}}